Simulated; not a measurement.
{"formula": "AuAsTe", "space_group": "Pca2_1", "property": "large polarons", "method": {"name": "r²SCAN+rVV10, by Fröhlich's model and Feynman's solution of it, from the band masses, the Born charges and the vibrations at Γ, with the response to a field in r²SCAN", "program": "dft", "known_error": "In our tests on six simple semiconductors and halides, the electrons' coupling lay within 20% of the value that follows from measurements in five (listed by Devreese, arXiv:cond-mat/0004497) and was half of it in CuCl (whose measured phonon we took from memory), and holes, edges of d or f bands and compounds of Pb, Bi or Po weren't tested."}, "notes": ["Spin–orbit coupling is left out. Where an edge is made of the levels of Au or As or Te, other than s levels, it can change that carrier's mass severalfold, and the other values change with the mass.", "Masses are in electron masses, at the polar phonons' energy from each band edge, and α is the Fröhlich coupling. The model leaves out short-range forces, which can trap a carrier whatever its α.", "Here k is in the reciprocal vectors of the cell that is given.", "The remaining notes are on the crystal's structure and ground state.", "Without spin–orbit coupling, a narrow gap in r²SCAN+rVV10 of a compound of Sb, Te, Hg or Tl can be too wide as well as too narrow."], "caution": "Some of these results are doubtful; see the notes after them.", "values": {"electron_frohlich_coupling": null, "electron_polaron_binding_meV": null, "electron_polaron_mass_m_e": null, "hole_frohlich_coupling": null, "hole_polaron_binding_meV": null, "hole_polaron_mass_m_e": null, "mean_longitudinal_polar_phonon_meV": null}, "structure": {"cell": {"a": 8.308, "b": 6.221, "c": 6.029}, "sites": [["Au", "4a", 0.0042, 0.2318, 0], ["As", "4a", 0.103, 0.1261, 0.3799], ["Te", "4a", 0.1007, 0.636, 0.0986]], "relaxed_in": "r²SCAN+rVV10", "starting_structure": "a calculated one from the Alexandria database"}, "ground_state": {"method": "r²SCAN+rVV10", "program": "dft", "energy_above_hull_meV_per_atom": 33, "magnetic_order": "none"}, "notes_on_the_results": {"notes": ["A polar vibration is so soft that the coupling depends on small errors in the forces. The lowest polar one lies at 20 cm⁻¹, and its kinetic energy is 52% Au, 31% Te and 18% As. Adding (2.5 meV)² to the square of each vibration's energy changes the coupling by more than our limit of 8%.", "ε∞ is 19.20 and ε₀ is 20.2, and 1/ε∞ − 1/ε₀, as a mean over directions, is 0.00254. The longitudinal polar modes that screen most lie between 10 and 28 meV. Of all this, only ε∞ counts as a value.", "Electrons, at a point near k = (0, 0.43, 0.35): the conductivity mass is 0.23, and α uses ⟨√m⟩² = 0.23. Summed over the polar modes, α is 0.04, and with a mean phonon of 12 meV the length √(ħ/2mω) is 37.4 Å. The polaron is bound by 0.51 meV, and its mass is 0.23. None of these numbers for the electrons counts as a value, since they rest on that soft vibration.", "Holes, at a point near k = (0, 0.31, 0): the conductivity mass is 0.26, and α uses ⟨√m⟩² = 0.30. Summed over the polar modes, α is 0.05, and with a mean phonon of 12 meV the length √(ħ/2mω) is 32.7 Å. The polaron is bound by 0.58 meV, and its mass is 0.26. With the band's anisotropy, the coupling is taken to add to the polaron's mass as α = 0.06 would in a round band. By direction and band, the masses run from about 0.14 to 0.96 or more, so one mass stands for them only roughly. None of these numbers for the holes counts as a value, since they rest on that soft vibration, and since in r²SCAN+rVV10 another valley at a point near k = (0, 0, 0.31), or a flat stretch of the band, lies within 0.05 eV of their edge, and the model leaves that out.", "The lowest vibration at Γ, at 20 cm⁻¹, is too near zero to tell whether the crystal would distort.", "With so narrow a calculated gap, ε∞ and a light band's mass can be far off, and the polarons' values with them."]}, "run_times": {"this_property": ["r²SCAN+rVV10 finite-difference Γ-point phonons with their ground state (12 atoms, 108 k-points): 7.2 min on 16 vCPUs (Intel Xeon).", "r²SCAN DFPT permittivity and Born charges with their ground state (12 atoms, 108 k-points, 256-point k-mesh for the density and further k-points of its own for the field's response): 4.7 min on 16 vCPUs (Intel Xeon).", "r²SCAN+rVV10 single point with band energies, 2 runs (12 atoms, 72 k-points): 32 s (bands at 99 k-points) and 58 s (bands at 204 k-points) on 16 vCPUs (Intel Xeon).", "r²SCAN+rVV10 single point with band energies, 5 runs (12 atoms, 72 k-points): from 34 s (bands at 1 k-point) to 58 s (bands at 24 k-points) on 4 vCPUs (Intel Xeon), summing to 3.4 min.", "Together these used 3.8 vCPU-hours."]}}